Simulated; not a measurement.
{"formula": "Cu3CrTe2S2", "space_group": "Cmm2", "property": "relaxed structure and formation energy", "method": {"name": "r²SCAN", "program": "dft", "known_error": "On magnetic metals in our tests, it missed measured formation enthalpies by 0.08 eV per atom and volumes by 2% on average. Its competing phases and elements may have used any of our builds. Put on one zero, their energies agreed within 0.13 meV per atom in nine of ten, but about one magnetic run in fifty ended in another state."}, "notes": ["A learned potential took the relaxation's first steps, and DFT finished it. No distortion of lower symmetry was looked for, except any that an order of spins or orbitals brings, so the crystal may be unstable against one.", "The values with spin–orbit coupling rest on a further run, with no atom moved and the spins started along c. All the others leave it out.", "The hull is built from a list of measured and predicted phases of these elements, in the same method. Most of those were relaxed by a learned potential and then loosely by DFT, which in a few left the potential's cell as it was.", "In our tests the cohesive energies of 22 transition metals missed by 0.4 eV per atom on average, and a compound carries its elements' errors in proportion.", "The states at the Fermi level are averaged over about 0.1 eV.", "A label such as Cu1 counts that element's sites, in the structure's order.", "Our list of phases has no other structure of this formula, so none was compared.", "Without a U, r²SCAN can turn an insulating sulfide or selenide with moments into a metal, as r²SCAN did GaV₄S₈ in our tests, though most such metals had no gap in HSE06 either.", "r²SCAN can give a metal moments that are too large, or that the real one lacks, and can choose the wrong order."], "caution": "Some of these results are doubtful; see the notes after them.", "values": {"formation_energy_eV_per_atom": -0.322, "energy_above_hull_meV_per_atom": 116, "cohesive_energy_eV_per_atom": 3.52, "band_gap_eV": 0.0, "states_at_fermi_level_per_eV_per_atom": 0.27, "unenhanced_sommerfeld_coefficient_mJ_per_K2_per_mol_of_atoms": 0.64, "density_g_per_cm3": 5.19, "volume_Å3_per_atom": 22.48, "magnetic_order": "antiferromagnetic", "kind_of_order_is_decided_in_this_method": true, "net_moment_μB_per_formula_unit": 0.0, "formation_energy_with_spin_orbit_eV_per_atom": -0.319, "band_gap_with_spin_orbit_eV": 0.0, "states_at_fermi_level_with_spin_orbit_per_eV_per_atom": 0.27, "dimensions_of_bonding": 3, "is_polar": true, "nearest_neighbours_Å": {"Cr–S": 2.21, "Cu–S": 2.28, "Cr–Te": 2.55}, "neighbours": {"Cu1": "2 S at 2.29 Å (103° apart), 2 Te at 2.56 Å and 2 Cr at 2.72 and 2.96 Å [CuS₂Te₂ tetrahedron, angles 103 to 111°]", "Cu2": "2 S at 2.28 Å (119° apart), 2 Te at 2.59 Å and 2 Cr at 2.82 Å [CuS₂Te₂ tetrahedron, angles 103 to 119°]", "Cr": "2 S at 2.21 Å (108° apart), 2 Te at 2.55 Å and 6 Cu (1 at 2.72, 4 at 2.82 and 1 at 2.96 Å) [CrS₂Te₂ tetrahedron]", "Te": "1 Cr at 2.55 Å and 3 Cu (1 at 2.56 and 2 at 2.59 Å)", "S": "1 Cr at 2.21 Å and 3 Cu (2 at 2.28 and 1 at 2.29 Å)"}, "shortest_distances_of_other_pairs_Å": {"Cu–Cu": 3.82}, "lowest_mixture_of_other_formulas": [{"formula": "CuCr2S4", "space_group": "Fd-3m", "share_of_atoms": 0.438, "formation_energy_eV_per_atom": -0.89, "structure_is_from": "the Materials Project"}, {"formula": "CuTe", "space_group": "C2/m", "share_of_atoms": 0.333, "formation_energy_eV_per_atom": -0.091, "structure_is_from": "our own calculations"}, {"formula": "Cu7Te4", "space_group": "P-3m1", "share_of_atoms": 0.229, "formation_energy_eV_per_atom": -0.081, "structure_is_from": "OQMD"}], "energy_above_that_mixture_meV_per_atom": 116}, "structure": {"cell": {"a": 7.803, "b": 8.114, "c": 5.682}, "sites": [["Cu", "2a", 0, 0, 0], ["Cu", "4c", 0.25, 0.25, 0.4558], ["Cr", "2a", 0, 0, 0.4787], ["Te", "4d", 0.2663, 0, 0.738], ["S", "4e", 0, 0.2206, 0.2518]], "relaxed_in": "r²SCAN", "before_relaxation": {"source": "a calculated one, made by putting other elements into a structure from the Materials Project or the Crystallography Open Database and relaxing it with the learned potential PET-OMat", "space_group": "Cmm2", "cell": {"a": 7.731, "b": 8.203, "c": 5.643}, "sites": [["Cu", "2a", 0, 0, 0], ["Cu", "4c", 0.25, 0.25, 0.4599], ["Cr", "2a", 0, 0, 0.4772], ["Te", "4d", 0.2691, 0, 0.7369], ["S", "4e", 0, 0.2185, 0.2512]]}}, "notes_on_the_results": {"notes": ["Through its 2 Te and 2 S, each Cu shares edges with 2 Cr, and corners with 8 Cu (Cu–S/Te–Cu 103 to 118°). Through its 2 Te and 2 S, Cr shares edges with 6 Cu.", "The formation energy is relative to fcc Cu, antiferromagnetic bcc Cr, trigonal Te and orthorhombic S₈.", "The CuTe in the mixture lies 12 meV per atom below a measured form, which is in space group Pmmn (COD 1526237).", "In its magnetic order, a distortion strains the crystal by up to 0.8%, which is averaged out in the structure that is given.", "Its electrons could fill whole bands, but these overlap the next by at least 0.79 eV."]}, "run_times": {"relaxation_and_ground_state": ["r²SCAN single point, 7 runs (8 atoms): from 13 s (250 k-points, light settings) to 31 s (256 k-points, spin-polarised, light settings) on 4 vCPUs (AMD EPYC), summing to 2.4 min.", "r²SCAN single point, 13 runs (spin-polarised): from 15 s (16 atoms, 5×5×5 k-mesh, light settings) to 64 s (16 atoms, 300 k-points) on 16 vCPUs (AMD EPYC), summing to 5.8 min.", "r²SCAN relaxation, 2 runs (spin-polarised): 24 s (8 atoms, 240 k-points, 6 steps) and 70 s (16 atoms, 120 k-points, 5 steps) on 16 vCPUs (AMD EPYC).", "r²SCAN single point with band energies (16 atoms, 300 k-points, bands at 195 k-points, spin-polarised): 2.3 min on 16 vCPUs (AMD EPYC).", "r²SCAN single point with density of states (16 atoms, 60 k-points, 480-point k-mesh for the density of states, spin-polarised): 62 s on 16 vCPUs (AMD EPYC).", "r²SCAN+SOC single point with density of states (16 atoms, 60 k-points, 480-point k-mesh for the density of states): 2.0 min on 16 vCPUs (AMD EPYC).", "Together these used 3.6 vCPU-hours."]}}